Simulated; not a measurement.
{"formula": "CsKBi2O4", "space_group": "C2", "property": "spin–orbit splittings at the band edges", "method": {"name": "r²SCAN with spin–orbit coupling", "program": "dft", "known_error": "In our tests on 11 semiconductors with no atom heavier than tellurium, r²SCAN's split-off energies were typically 5% under the measured ones (in Carrier and Wei, arXiv:cond-mat/0403409), while its gaps are usually too narrow, and its spin splittings have had only one test against measurement (Sakano et al., arXiv:1205.3005)."}, "notes": ["The bands, and so the gap, were made self-consistent with spin–orbit coupling, with no atom moved.", "Coordinates of k are in the reciprocal axes of the conventional cell.", "The remaining notes are on the crystal's structure and ground state.", "With spin–orbit coupling a gap in r²SCAN is usually too narrow, so it needn't be nearer the real one than the gap without."], "structure": {"cell": {"a": 8.121, "b": 8.906, "c": 5.963, "beta": 123.96}, "sites": [["Cs", "2a", 0, 0, 0], ["K", "2b", 0, 0.2687, 0.5], ["Bi", "2a", 0, 0.5499, 0], ["Bi", "2b", 0, 0.7366, 0.5], ["O", "4c", 0.1809, 0.5895, 0.4605], ["O", "4c", 0.1842, 0.699, 0.9696]], "relaxed_in": "r²SCAN", "starting_structure": "a calculated one from the Open Quantum Materials Database"}, "values": {"r²SCAN_gap_without_the_coupling_eV": 2.55, "r²SCAN_gap_with_the_coupling_eV": 2.45, "valence_top_at": "zone-boundary point k = (0, 1, 0)", "conduction_bottom_at": "near k = (0.03, 1, 0.08)", "valence_spin_splitting_meV": 0, "valence_spin_splitting_coefficient_α_eV_Å": 0.06, "conduction_spin_splitting_meV": 45}, "ground_state": {"method": "r²SCAN", "program": "dft", "energy_above_hull_meV_per_atom": 28, "magnetic_order": "none"}, "notes_on_the_results": {"notes": ["Without the coupling, neither edge is a threefold level that lies clear of the other bands, so no split-off energy is given.", "Spins at the valence edge: the band's two branches lie within 1 meV of each other. Near the zone-boundary point k = (0, 1, 0) they part by 2αk, with a linear coefficient α of 0.06 eV Å along [2 0 −3] and next to nothing across it. The spins keep mostly to one axis, roughly along [1 0 3]. Their component along it makes up 98% of their squared length, with each direction of k weighted by its splitting squared. Rashba's pattern makes up 33% of the spins' squared length, with the same weights.", "Spins at the conduction edge: the band's two branches lie 45 meV apart. The edge lies 0.122 Å⁻¹ from the zone-boundary point k = (0, 1, 0), where time reversal makes them meet, and 24 meV lower than the band there. The mean of the two branches is lower at the edge too, and without the coupling the edge already lies 0.11 Å⁻¹ from that point. So it has been moved by something besides the splitting, and no linear coefficient describes it. Close to that point the band's branches part by 2αk, with α of 0.23 eV Å roughly along [1 0 3], 0.10 along [0 1 0], and next to nothing at right angles to both, which doesn't count as the edge's.", "The remaining notes are on the crystal's structure and ground state.", "Without spin–orbit coupling, a wide gap in r²SCAN of an oxide of Bi is typically within about 10% of the measured edge of absorption."]}, "run_times": {"this_property": ["r²SCAN+SOC single point with band energies (8 atoms, 60 k-points, with a search for the band edges over many further k-points): 46 s on 16 vCPUs (Intel Xeon)."]}}